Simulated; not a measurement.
{"formula": "ZrW2O8", "space_group": "P2_13", "property": "surface energy and band edges", "of": {"face": "(1 1 1)", "terminations": ["3 O, with O at 0.80 Å, 3 W (out of W3O3) at 1.79 Å and O at 2.02 Å beneath it as cut", "3 O (out of W3O3), with 3 O at 0.82 Å, 3 W at 1.40 Å and 3 O at 2.33 Å beneath it as cut"]}, "method": {"name": "r²SCAN on a slab", "program": "dft"}, "notes": ["The cut isn't flat, but goes round some atoms.", "The cut breaks 4.1 Zr–O (2.05 to 2.11 Å) and 2.7 W–O (2.39 Å) bonds per nm², for the two new faces together.", "The slab's two sides differ, so its energy and stress are their means, and any pair of numbers is in the order of the terminations.", "The slab is bare and stoichiometric. A learned potential (PET-OMat) chose its cut and starting positions, from which r²SCAN relaxed it, with its middle held.", "The values leave out spin–orbit coupling.", "The remaining notes are on the crystal's structure and ground state.", "In a wide-gap oxide of Ti, V, Nb, Ta, Mo or W, the gap in r²SCAN is typically 0 to 15% below the measured edge of absorption, by our tests."], "caution": "Some of these results are doubtful; see the notes after them.", "values": {"mean_surface_energy_J_per_m2": null, "ionisation_energy_eV": null, "electron_affinity_eV": null}, "structure": {"cell": {"a": 9.21}, "sites": [["Zr", "4a", 0.2516, 0.2516, 0.2516], ["W", "4a", 0.5914, 0.5914, 0.5914], ["W", "4a", 0.8497, 0.8497, 0.8497], ["O", "4a", 0.484, 0.484, 0.484], ["O", "4a", 0.7409, 0.7409, 0.7409], ["O", "12b", 0.036, 0.8064, 0.8166], ["O", "12b", 0.0442, 0.3036, 0.188]], "relaxed_in": "r²SCAN", "starting_structure": "a measured one from the Crystallography Open Database", "slab": {"atoms": 132, "thickness_A": 16.0, "surface_cell": {"a": 13.02, "b": 13.02, "gamma": 60.0}}}, "ground_state": {"method": "r²SCAN", "program": "dft", "energy_above_hull_meV_per_atom": 47, "magnetic_order": "none"}, "notes_on_the_results": {"notes": ["More than 3.5 Å below the face, neighbouring atoms move 0.6 Å against each other as the slab relaxes, so it may no longer be a piece of this crystal. So its figures are unreliable, and none is given as a value.", "The remaining notes are on the crystal's structure and ground state.", "Another structure of this formula, one built by analogy with a form of ZrMo₂O₈, in space group C2/m, lies 5 meV per atom below the crystal."], "on_the_method": {"known_error": "None applies, since it gives no value."}}, "run_times": {"this_property": ["The learned potential PET-OMat, first guess at the structure, which DFT may not use (44 atoms): 10 s on 4 vCPUs (Intel Xeon).", "The learned potential PET-OMat, screening and relaxations of candidate slabs, 4 runs: from 4.2 min (at most 128 atoms, 1 face) to 13 min (at most 200 atoms, 5 faces) on 16 vCPUs (AMD EPYC), summing to 27 min.", "r²SCAN relaxation in a fixed cell, 5 runs (4 k-points, cell with vacuum): from 59 s (88 atoms, 9 steps) to 3.9 min (132 atoms, 12 steps) on 16 vCPUs (AMD EPYC), summing to 9.4 min.", "r²SCAN single point, 6 runs (cell with vacuum): from 25 s (88 atoms, 4 k-points) to 99 s (132 atoms, 6 k-points) on 16 vCPUs (AMD EPYC), summing to 5.4 min.", "r²SCAN single point, 3 runs (44 atoms): from 28 s (3×3×3 k-mesh) to 61 s (20 k-points) on 4 vCPUs, summing to 2.3 min.", "r²SCAN single point with band energies, 2 runs (132 atoms, cell with vacuum): 1.8 min (4 k-points, bands at 6 k-points) and 3.7 min (6 k-points, bands at 12 k-points) on 16 vCPUs (AMD EPYC).", "r²SCAN single point with band energies, 2 runs (44 atoms, bands at 1 k-point): 14 s (2×2×2 k-mesh) and 22 s (3×3×3 k-mesh) on 4 vCPUs (AMD EPYC).", "HSE06 single point with band energies (44 atoms, 2×2×2 k-mesh, bands at 1 k-point): 2.1 min on 16 vCPUs (Intel Xeon).", "Together these used 13 vCPU-hours.", "These runs were for 3 cuts of its faces together."]}}